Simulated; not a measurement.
{"formula": "LiYO2", "space_group": "P2_1/c", "property": "Seebeck coefficient against doping and temperature", "of": {"carriers": "holes"}, "method": {"name": "Boltzmann equation at a constant relaxation time, on HSE06's bands with spin–orbit coupling, as our own script fitted them to its levels and r²SCAN's", "program": "The DFT code and BoltzTraP2 26.3.1", "known_error": "In our only tests with gaps over 1 eV in r²SCAN, on three oxides and TiCoSb, whose gaps reach 2.2 eV, it fell short of all 14 measured coefficients, typically by a third."}, "notes": ["BoltzTraP2 interpolated the bands from 430 k-points that symmetry leaves distinct, and misses further points near the edges by about 2 meV.", "Each mass is that of one parabolic band with as many holes and the same conductivity or Seebeck coefficient.", "The values without an axis are for grains of all orientations side by side. In so low a symmetry the axes are the conductivity's principal ones, which are found anew at each doping and temperature.", "While one sign of carrier conducts, the coefficient depends on how the relaxation time changes with energy, and not on its length. The second set of values has scattering in proportion to the density of states, which in doped crystals missed measurements by more, nearly always falling short, and sometimes had the wrong sign.", "Doping only moves the Fermi level in the static crystal's bands, which is crude at 10²¹ per cm³. Phonon drag and polarons are left out, and whether the crystal can be so doped or so heated isn't calculated.", "The remaining notes are on the crystal's structure and ground state.", "A real form can lie above another if it is made at high pressure or temperature. DFT can also misrank two forms, as r²SCAN puts rutile above anatase, and hcp Co above bcc.", "The gap in r²SCAN is typically 20 to 30% too narrow, by our tests."], "caution": "Some of these results are doubtful; see the notes after them.", "structure": {"cell": {"a": 6.2, "b": 6.099, "c": 6.31, "beta": 119.65}, "sites": [["Li", "4e", 0.203, 0.1596, 0.4259], ["Y", "4e", 0.2693, 0.6321, 0.5254], ["O", "4e", 0.0487, 0.6063, 0.7371], ["O", "4e", 0.4839, 0.1772, 0.1458]], "relaxed_in": "r²SCAN", "starting_structure": "a calculated one from the Materials Project"}, "values": {"net_doping_per_cm3": [1e+18, 1e+19, 1e+20, 1e+21], "seebeck_coefficient_microvolt_per_K": {"300 K": [733, 535, 342, 167], "600 K": [807, 608, 410, 213], "900 K": [839, 641, 442, 244]}, "seebeck_coefficient_with_scattering_by_density_of_states_microvolt_per_K": {"300 K": [627, 429, 238, 102], "600 K": [749, 551, 354, 171], "900 K": [800, 601, 403, 209]}, "seebeck_coefficient_by_axis_microvolt_per_K": {"best conducting": {"300 K": [726, 528, 335, 163], "600 K": [803, 605, 407, 210], "900 K": [835, 637, 438, 240]}, "second": {"300 K": [742, 544, 350, 171], "600 K": [807, 609, 410, 212], "900 K": [835, 636, 438, 239]}, "third": {"300 K": [731, 533, 337, 155], "600 K": [856, 658, 461, 275], "900 K": [921, 723, 525, 331]}}, "conductivity_over_relaxation_time_1e18_per_ohm_m_s": {"300 K": [0.015, 0.15, 1.5, 14], "600 K": [0.012, 0.12, 1.2, 11], "900 K": [0.0091, 0.09, 0.9, 8.5]}, "conductivity_over_relaxation_time_by_axis_1e18_per_ohm_m_s": {"best conducting": {"300 K": [0.024, 0.24, 2.4, 21], "600 K": [0.018, 0.18, 1.8, 17], "900 K": [0.013, 0.13, 1.3, 13]}, "second": {"300 K": [0.02, 0.2, 2.0, 20], "600 K": [0.016, 0.16, 1.6, 15], "900 K": [0.012, 0.12, 1.2, 12]}, "third": {"300 K": [0.0014, 0.014, 0.13, 1.2], "600 K": [0.0012, 0.012, 0.12, 1.1], "900 K": [0.0013, 0.013, 0.13, 1.3]}}, "fermi_level_below_the_valence_band_top_eV": {"300 K": [-0.15, -0.09, -0.03, 0.05], "600 K": [-0.36, -0.25, -0.13, 0.0], "900 K": [-0.6, -0.42, -0.24, -0.06]}, "conductivity_mass_in_electron_masses": {"300 K": [1.9, 1.9, 1.9, 2.0], "600 K": [2.4, 2.4, 2.4, 2.6], "900 K": [3.1, 3.1, 3.1, 3.3]}, "seebeck_mass_in_electron_masses": {"300 K": [6.4, 6.4, 6.6, 7.1], "600 K": [5.7, 5.7, 5.6, 5.4], "900 K": [4.8, 4.8, 4.8, 4.6]}, "highest_power_factor_over_relaxation_time_1e10_W_per_m_K2_s": {"300 K": 39, "600 K": 50, "900 K": 51}, "doping_at_that_power_factor_per_cm3": {"300 K": 1e+21, "600 K": 1e+21, "900 K": 1e+21}, "seebeck_coefficient_at_that_power_factor_microvolt_per_K": {"300 K": 167, "600 K": 213, "900 K": 244}, "gap_of_these_bands_eV": 5.79}, "ground_state": {"method": "r²SCAN", "program": "dft", "energy_above_hull_meV_per_atom": 15, "magnetic_order": "none"}, "notes_on_the_results": {"notes": ["The bands are r²SCAN's, corrected by a fit to HSE06's own levels at 41 k-points. Near the edges the fit misses a point that is left out of it by about 3 meV, on average.", "The bands have a gap of 5.79 eV, against a gap of 4.84 eV in r²SCAN with spin–orbit coupling.", "Within 0.3 eV of their top, the valence bands have maxima at Γ (one valley), at the zone-boundary point k = (0.5, 0.5, 0) (one valley, shared by 2 bands, 0.05 eV lower), at a point near k = (0.18, 0.5, −0.07) (2 valleys, 0.21 eV lower), at a point near k = (0.4, 0.28, −0.13) (4 valleys, 0.21 eV lower) and further off at other points. Here k is in the reciprocal axes of the conventional cell. Valleys with a barrier of under 15 meV between them count as one.", "The highest power factor is sought among the dopings of 10¹⁷ to 10²¹ per cm³ that give the coefficient the carriers' own sign, and leave the Fermi level within 0.5 eV of the gap. At 300, 600 and 900 K it is still rising at one of those limits.", "The remaining notes are on the crystal's structure and ground state.", "The crystal lies 15 meV per atom above another structure of this formula, one built by analogy with a form of LiDyO₂, in space group Pnma."]}, "run_times": {"this_property": ["r²SCAN+SOC single point with band energies, 6 runs (16 atoms, 48 k-points): from 8 s (bands at 9 k-points) to 33 s (bands at 80 k-points) on 16 vCPUs, summing to 2.2 min.", "Gaussian-process model of a hybrid's correction to the bands, 3 runs: 3 s each on 4 vCPUs (AMD EPYC), summing to 9 s.", "HSE06+SOC single point with band energies, 2 runs (16 atoms, 20 k-points, light settings): 80 s (bands at 18 k-points) and 84 s (bands at 14 k-points) on 16 vCPUs.", "BoltzTraP2, band interpolation and Boltzmann transport (16 atoms, 13 bands, 430 irreducible k-points): 7 s on 4 vCPUs (AMD EPYC).", "BoltzTraP2, band interpolation and search for valleys (16 atoms, 13 bands, 430 irreducible k-points): 4 s on 4 vCPUs (AMD EPYC).", "Together these used 80 vCPU-minutes."]}}